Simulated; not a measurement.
{"formula": "MnRhIr6", "space_group": "P4/mmm", "property": "band gap", "method": {"name": "HSE06, without phonons or spin–orbit coupling", "program": "dft", "known_error": "In our tests HSE06 closed several narrow gaps, of up to 0.3 eV, and an optical one of 0.75 eV. A zero can also be false where the real crystal has a lower symmetry."}, "notes": ["The remaining notes are on the crystal's structure and ground state.", "r²SCAN can give a metal moments that are too large, or that the real one lacks, and can choose the wrong order."], "values": {"band_gap_eV": 0.0}, "structure": {"cell": {"a": 3.826, "c": 7.654}, "sites": [["Mn", "1a", 0, 0, 0], ["Rh", "1b", 0, 0, 0.5], ["Ir", "1c", 0.5, 0.5, 0], ["Ir", "1d", 0.5, 0.5, 0.5], ["Ir", "4i", 0, 0.5, 0.2496]], "relaxed_in": "r²SCAN", "starting_structure": "a calculated one from the Alexandria database"}, "ground_state": {"method": "r²SCAN", "program": "dft", "energy_above_hull_meV_per_atom": 30, "band_gap_eV": 0.0, "band_gap_with_spin_orbit_eV": 0.0, "magnetic_order": "antiferromagnetic"}, "run_times": {"this_property": ["HSE06 single point with band energies (16 atoms, 98 k-points, bands at 9 k-points, spin-polarised): 67 s on 16 vCPUs (AMD EPYC).", "HSE06 single point (16 atoms, 98 k-points, spin-polarised): 1.8 min on 16 vCPUs (AMD EPYC).", "Together these used 47 vCPU-minutes."]}}